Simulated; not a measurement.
{"formula": "Y2O3", "space_group": "Pnma", "property": "electric field gradients and quadrupole couplings", "method": {"name": "r²SCAN", "program": "dft", "known_error": "In our tests on 74 crystals, 83 quadrupole couplings of various elements lay typically 10% from the measured ones, and within 25% four times in five, though small ones can be far off."}, "notes": ["The gradients are for atoms at rest. Vzz is the tensor's principal value of largest size. A coupling is the size of eQVzz/h, for the isotope's tabulated quadrupole moment Q (Stone, IAEA, INDC(NDS)-0833, 2021). A site's number counts its element's sites in the structure's order.", "The remaining notes are on the crystal's structure and ground state.", "The gap in r²SCAN is typically 20 to 30% too narrow, by our tests."], "caution": "The crystal's structure or ground state is in some doubt; see the notes after the results.", "structure": {"cell": {"a": 5.975, "b": 3.315, "c": 12.926}, "sites": [["Y", "4c", 0.1822, 0.25, 0.198], ["Y", "4c", 0.2594, 0.25, 0.9492], ["O", "4c", 0.0255, 0.25, 0.3916], ["O", "4c", 0.1287, 0.25, 0.7806], ["O", "4c", 0.3614, 0.25, 0.5631]], "relaxed_in": "r²SCAN", "starting_structure": "a calculated one from the Materials Cloud three-dimensional crystals database, as copied in the data set Massive Atomic Diversity"}, "values": {"sites": {"Y1": {"Vzz_1e21_V_per_m2": -6.69, "asymmetry": 0.15}, "Y2": {"Vzz_1e21_V_per_m2": 7.28, "asymmetry": 0.65}, "O1": {"Vzz_1e21_V_per_m2": -3.74, "asymmetry": 0.63, "Vzz_axis": "along b", "isotope": "17O", "quadrupole_coupling_size_MHz": 2.32, "highest_NQR_line_MHz": 0.652}, "O2": {"Vzz_1e21_V_per_m2": 3.25, "asymmetry": 0.53, "Vzz_axis": "along b", "isotope": "17O", "quadrupole_coupling_size_MHz": 2.01, "highest_NQR_line_MHz": 0.575}, "O3": {"Vzz_1e21_V_per_m2": 2.47, "asymmetry": 0.7, "Vzz_axis": "along b", "isotope": "17O", "quadrupole_coupling_size_MHz": 1.53, "highest_NQR_line_MHz": 0.424}}}, "ground_state": {"method": "r²SCAN", "program": "dft", "energy_above_hull_meV_per_atom": 101, "magnetic_order": "none"}, "notes_on_the_results": {"notes": ["By Löwdin's projections, O1's p orbital along the axis of Vzz holds 1.72 electrons, and the two across it 1.65 each on average; O2's p orbital along the axis of Vzz holds 1.63 electrons, and the two across it 1.69 each on average; O3's p orbital along the axis of Vzz holds 1.64 electrons, and the two across it 1.69 each on average. These counts move charge from anions to cations, so they compare only between sites with like neighbours, and to about 0.03 electron. In our tests an imbalance of under 0.2 electron followed the gradient poorly.", "The remaining notes are on the crystal's structure and ground state.", "The crystal lies 101 meV per atom above another structure of this formula, a measured one (COD 1513300) in space group Ia-3."]}, "run_times": {"this_property": ["r²SCAN single point with electric field gradients (20 atoms, 160 k-points): 15 s on 4 vCPUs (AMD EPYC).", "r²SCAN single point (20 atoms, 160 k-points): 24 s on 4 vCPUs (AMD EPYC).", "Together these used 2.6 vCPU-minutes."]}}